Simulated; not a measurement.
{"formula": "Cs2AgBiBr6", "space_group": "Fm-3m", "property": "the electronic and static permittivities, Born charges and optical vibrations at Γ", "method": {"name": "the dielectric response, starting from the crystal as relaxed in r²SCANh", "program": "our DFT code", "run_in": "r²SCANh", "by_quantity": ["birefringence: r²SCANh, of the electrons alone, at long wavelengths; in size", "refractive index: r²SCANh, of the electrons alone, at long wavelengths"], "in_general": "Perturbation theory gives the electronic permittivity and, except in most magnets, the Born charges. Where it can't take the ground state's functional, another stands in. Harmonic vibrations give the ions' part. Against measurements, r²SCAN's electronic permittivity was typically 5% off (HSE06's 2%), at worst 31% high or 66% low, and the top frequency 3%. Across 120 crystals, r²SCAN's static permittivity was typically 4% off below 20, and 21% above. Our DFT code gives the electrons' response and force constants. A repeat uses VASP. Our own scripts take slopes where runs give only forces or Berry phases, impose symmetry and sum rules, find the modes, and apply Gonze and Lee's formulas.", "caveats": ["Our DFT code calculated the response to a field and the vibrations at Γ by perturbation theory in r²SCANh, for the relaxed crystal. The force constants come from a coarser k-mesh than usual, and are corrected by the change that r²SCAN shows between the two. The field's k-mesh was a little too coarse. So the response is corrected by two thirds of the change that r²SCAN shows from that mesh to a converged one, since HSE06's electronic permittivity changed by about that share in our tests."]}, "caution": "Some of these results are doubtful; see the notes after them.", "values": {"electronic_permittivity": 4.21, "static_permittivity": 12.6, "refractive_index": 2.052, "birefringence": 0, "lowest_optical_vibration_at_Γ_in_cm⁻¹": -13, "highest_vibration_at_Γ_without_the_longitudinal_shift_in_cm⁻¹": 177, "highest_vibration_at_Γ_with_the_longitudinal_shift_in_cm⁻¹": 177}, "structure": {"cell": {"a": 11.336}, "sites": [["Cs", "8c", 0.25, 0.25, 0.25], ["Ag", "4a", 0, 0, 0], ["Bi", "4b", 0.5, 0.5, 0.5], ["Br", "24e", 0.2487, 0, 0]], "relaxed_in": "r²SCANh", "starting_structure": "a calculated one from the Materials Project"}, "notes_on_the_results": {"notes": ["Our DFT code calculated the response to a field and the vibrations at Γ by perturbation theory in r²SCANh, for the relaxed crystal. The force constants come from a coarser k-mesh than usual, and are corrected by the change that r²SCAN shows between the two. The field's k-mesh was a little too coarse. So the response is corrected by two thirds of the change that r²SCAN shows from that mesh to a converged one, since HSE06's electronic permittivity changed by about that share in our tests. Uncorrected, its mean is 4.09.", "Electronic permittivity ε∞, with the ions held: 4.21. Well below the gap and above the vibrations, the mean gives a refractive index of 2.052.", "Born charges in e, as means over directions: Cs +1.31, Ag +1.83, Bi +4.81, Br −1.54 (principal values −3.10, −0.76 and −0.76).", "Static permittivity, with the ions free and the cell held: 12.6. Of the 8.39 that the ions add to the mean, 3.37 comes from the vibration at 54 cm⁻¹ (kinetic energy 61% Br and 29% Ag), 2.53 from that at 35 cm⁻¹ (74% Cs and 11% Br) and 2.43 from that at 137 cm⁻¹ (67% Br and 32% Bi). No mean frequency of the polar vibrations is given, since the lowest vibration came out imaginary.", "Optical vibrations at Γ, without the longitudinal shift, in cm⁻¹: 13i (×3), 35 (×3), 35* (×3), 44 (×3), 54* (×3), 69 (×3), 95* (×3), 135 (×2), 137* (×3), 177. Those marked * are infrared-active. The lowest one's kinetic energy is 100% Br, and the highest one's 100% Br. With the field that a long polar wave brings, the polar vibrations reach 176 cm⁻¹ at most, so the highest frequency is still the 177 of one that isn't polar.", "The lowest frequency is too near zero to tell whether the crystal would distort, since for such a vibration a real one under 20 cm⁻¹ can't be told from an imaginary one."], "on_the_method": {"caveats": ["No mean frequency of the polar vibrations is given, since the lowest vibration came out imaginary.", "The lowest frequency is too near zero to tell whether the crystal would distort, since for such a vibration a real one under 20 cm⁻¹ can't be told from an imaginary one."]}}, "run_times": {"this_calculation": ["Our DFT code, r²SCANh DFPT Γ-point phonons with their ground state (10 atoms, 3×3×3 k-mesh): 6.0 min on 32 vCPUs (Intel Xeon).", "Our DFT code, r²SCAN DFPT Γ-point phonons with their ground state, 2 runs (10 atoms): 1.9 min (3×3×3 k-mesh) and 3.2 min (4×4×4 k-mesh) on 16 vCPUs (Intel Xeon).", "Our DFT code, r²SCANh single point (10 atoms, 16 k-points): 11 s on 16 vCPUs (AMD EPYC).", "Our DFT code, r²SCANh DFPT permittivity and Born charges with their ground state (10 atoms, 16 k-points): 92 s on 32 vCPUs (AMD EPYC).", "Our DFT code, r²SCAN DFPT permittivity and Born charges with their ground state (10 atoms, 16 k-points): 20 s on 4 vCPUs (AMD EPYC).", "Our DFT code, r²SCAN DFPT permittivity and Born charges with their ground state (10 atoms, 4×4×4 k-mesh, 4×4×4 k-mesh for the field's response in a reduced basis): 47 s on 16 vCPUs (AMD EPYC).", "Together these used 5.6 vCPU-hours."]}}